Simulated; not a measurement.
{"formula": "Mn2FeSnO6", "space_group": "P1", "property": "band gap and magnetic moments under pressure", "method": {"name": "r²SCAN+U (U = 1.7 eV on Mn and 2.5 eV on Fe), from cells of slightly less and more volume with the shape and atoms relaxed, at 0 K", "program": "dft", "known_error": "In our tests of r²SCAN on nine mostly stiff crystals without moments, the gap's dE/d ln V was on average 1.0 eV from the measured one and its dE/dP 7 meV per GPa, though a soft crystal's error per GPa can be many times that, and those tests say nothing of a magnet's slopes."}, "notes": ["The slopes leave out spin–orbit coupling, which can change them.", "The remaining notes are on the crystal's structure and ground state.", "In our tests on oxides, the gap in r²SCAN with a U missed measured ones by 0.5 eV on average, and was about as often too wide as too narrow.", "r²SCAN+U can choose the wrong magnetic order, or give one to a crystal that really has none."], "values": {"gap_slope_with_pressure_meV_per_GPa": -9.6, "gap_slope_with_log_volume_eV": 1.7, "least_direct_gap_slope_with_log_volume_eV": 1.38, "log_moment_slope_with_log_volume": 0.2, "hydrostatic_bulk_modulus_GPa": 177}, "structure": {"cell": {"a": 5.2, "b": 5.17, "c": 5.504, "alpha": 89.78, "beta": 117.76, "gamma": 118.32}, "sites": [["Mn", "1a", 0, 0, 0], ["Mn", "1a", -0.017, 0.4958, 0.4709], ["Fe", "1a", 0.5619, 0.7878, 0.3562], ["Sn", "1a", 0.569, 0.2875, 0.8526], ["O", "1a", 0.0875, 0.41, 0.1849], ["O", "1a", 0.0888, 0.2127, 0.6635], ["O", "1a", 0.4743, 0.0664, 0.1502], ["O", "1a", 0.4886, 0.9038, 0.6608], ["O", "1a", 0.7816, 0.5822, 0.6595], ["O", "1a", 0.7654, 0.6746, 0.1784]], "relaxed_in": "r²SCAN+U (U = 1.7 eV on Mn and 2.5 eV on Fe)", "starting_structure": "a calculated one from the Alexandria database"}, "ground_state": {"method": "r²SCAN+U", "program": "dft", "energy_above_hull_meV_per_atom": 73, "band_gap_eV": 0.58, "band_gap_with_spin_orbit_eV": 0.58, "magnetic_order": "ferrimagnetic"}, "notes_on_the_results": {"notes": ["With 2% less and more volume (steps of 0.02 in ln V), and the shape and atoms relaxed, in the same magnetic order, the pressure changes by +3.73 and −3.36 GPa, which is a bulk modulus of 177 GPa. Each 1% of volume changes a by 0.29%, b by 0.24% and c by 0.30%, and the angles too.", "The r²SCAN+U gap changes by −33 meV when squeezed and by +35 meV when stretched, so dE/d ln V is 1.70 eV and dE/dP is −9.6 meV per GPa.", "The least direct gap changes by −27 meV when squeezed and by +28 meV when stretched, so its dE/d ln V is 1.38 eV and its dE/dP is −7.8 meV per GPa.", "The integral of the spin density's size, which is 1.35 μB per atom, changes by −0.40% when squeezed and by +0.39% when stretched, so d ln m/d ln V is 0.20. The net moment doesn't change."]}, "run_times": {"this_property": ["r²SCAN+U relaxation in a fixed cell, 9 runs (10 atoms, 7×7×7 k-mesh, spin-polarised): from 27 s (1 step) to 76 s (6 steps) on 16 vCPUs (AMD EPYC), summing to 9.4 min.", "r²SCAN+U single point with band energies, 3 runs (10 atoms, 7×7×7 k-mesh, bands at 126 k-points, spin-polarised): 23 to 26 s each on 16 vCPUs (AMD EPYC), summing to 73 s.", "Together these used 2.8 vCPU-hours."]}}